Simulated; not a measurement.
{"formula": "Y5SbTe4", "space_group": "I4/mmm", "property": "electric field gradients and quadrupole couplings", "method": {"name": "r²SCAN+rVV10", "program": "dft", "known_error": "In our tests on 74 crystals, 83 quadrupole couplings of various elements lay typically 10% from the measured ones, and within 25% four times in five, though small ones can be far off."}, "notes": ["The gradients are for atoms at rest. Vzz is the tensor's principal value of largest size. A coupling is the size of eQVzz/h, for the isotope's tabulated quadrupole moment Q (Stone, IAEA, INDC(NDS)-0833, 2021). A site's number counts its element's sites in the structure's order.", "Spin–orbit coupling is left out, which can move the gradients at and beside Sb and Te. In our tests it moved some heavy elements' by next to nothing, and Bi's in Bi₂Se₃ by over half."], "structure": {"cell": {"a": 4.305, "c": 31.462}, "sites": [["Y", "2a", 0, 0, 0], ["Y", "4e", 0, 0, 0.2098], ["Y", "4e", 0, 0, 0.4062], ["Sb", "2b", 0, 0, 0.5], ["Te", "4e", 0, 0, 0.1032], ["Te", "4e", 0, 0, 0.307]], "relaxed_in": "r²SCAN+rVV10", "starting_structure": "a calculated one from the Alexandria database"}, "values": {"sites": {"Y1": {"Vzz_1e21_V_per_m2": 6.77, "asymmetry": 0.0}, "Y2": {"Vzz_1e21_V_per_m2": 2.18, "asymmetry": 0.0}, "Y3": {"Vzz_1e21_V_per_m2": -1.32, "asymmetry": 0.0}, "Sb": {"Vzz_1e21_V_per_m2": -3.72, "asymmetry": 0.0, "Vzz_axis": "along c (towards a neighbouring Y)", "isotope": "121Sb", "quadrupole_coupling_size_MHz": 48.8, "highest_NQR_line_MHz": 14.6}, "Te1": {"Vzz_1e21_V_per_m2": 5.44, "asymmetry": 0.0}, "Te2": {"Vzz_1e21_V_per_m2": 1.93, "asymmetry": 0.0}}}, "ground_state": {"method": "r²SCAN+rVV10", "program": "dft", "energy_above_hull_meV_per_atom": 22, "magnetic_order": "none"}, "notes_on_the_results": {"notes": ["By Löwdin's projections, Sb's p orbital along the axis of Vzz holds 1.35 electrons, and the two across it 1.33 each on average. These counts move charge from anions to cations, so they compare only between sites with like neighbours, and to about 0.03 electron. In our tests an imbalance of under 0.2 electron followed the gradient poorly.", "At Y1, Y2, Y3, Te1 and Te2, a coarser mesh of k-points may change the gradient by up to a quarter, or by 0.04 × 10²¹ V/m² where it is small."]}, "run_times": {"this_property": ["r²SCAN+rVV10 single point with electric field gradients, 2 runs (10 atoms): 12 s (675 k-points) and 17 s (1,600 k-points) on 16 vCPUs (AMD EPYC).", "r²SCAN+rVV10 single point (10 atoms, 288 k-points): 37 s on 4 vCPUs (AMD EPYC).", "Together these used 10 vCPU-minutes."]}}